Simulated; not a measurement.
{"formula": "LaBiCu2O2S2", "space_group": "P4mm", "property": "effective masses", "method": {"name": "r²SCAN without spin–orbit coupling or phonons, as the bare bands' conductivity masses, averaged over each edge's carriers at 300 K", "program": "The DFT code and BoltzTraP2 26.3.1", "known_error": "Without spin–orbit coupling, masses in compounds of Tl, Pb, Bi, Po or At can be far off, and in our tests on two lead chalcogenides were about four times the measured ones or more."}, "notes": ["A carrier's mass is the harmonic mean over directions.", "The distance to the next band is the least at one k-point, among the states within 0.1 eV of the edge.", "Spin–orbit coupling on its heavy atoms can change the masses markedly.", "Values are capped at 50 mₑ. A heavier mass is only rough, and the interpolation's noise can make it far too light.", "The remaining notes are on the crystal's structure and ground state.", "r²SCAN binds monovalent Cu in oxides too weakly against divalent Cu and the metal, by about 0.1 eV for each Cu atom in our test against measurement. So it makes Cu₂O unstable against CuO and Cu, though the real one is stable.", "The ground state's two gaps alone don't show whether spin–orbit coupling has inverted the bands.", "r²SCAN puts Cu's and Ag's filled d levels too high, so such a compound's gap is typically 0.6 to 1.1 eV too narrow, and can close.", "With spin–orbit coupling a gap in r²SCAN is usually too narrow, unless the bands are inverted, so it needn't be nearer the real one than the gap without."], "structure": {"cell": {"a": 3.924, "c": 8.579}, "sites": [["La", "1a", 0, 0, 0], ["Bi", "1b", 0.5, 0.5, 0.2965], ["Cu", "2c", 0.5, 0, 0.6567], ["O", "2c", 0.5, 0, 0.1614], ["S", "1a", 0, 0, 0.5071], ["S", "1b", 0.5, 0.5, 0.8286]], "relaxed_in": "r²SCAN", "starting_structure": "a calculated one from the Open Quantum Materials Database"}, "values": {"electron_mass_mₑ": 0.31, "electron_masses_by_direction_mₑ": {"in the ab plane": 0.23, "along c": 0.97}, "electron_density_of_states_mass_mₑ": 0.36, "effective_density_of_conduction_states_at_300_K_per_cm3": 5.5e+18, "conduction_bottom_at": "Z", "distance_to_the_next_conduction_band_eV": 0.95, "hole_mass_mₑ": 2.2, "hole_masses_by_direction_mₑ": {"in the ab plane": 1.5, "along c": "over 50"}, "hole_density_of_states_mass_mₑ": 5.4, "effective_density_of_valence_states_at_300_K_per_cm3": 3.1e+20, "valence_top_at": "Γ", "distance_to_the_next_valence_band_eV": 0.0}, "ground_state": {"method": "r²SCAN", "program": "dft", "energy_above_hull_meV_per_atom": 2, "magnetic_order": "none"}, "notes_on_the_results": {"notes": ["Holes, whose edge lies at Γ: 1.50 mₑ in the ab plane and 61 along c, with a harmonic mean of 2.22. Their density-of-states mass, with all bands and valleys, is 5.37 mₑ. Two bands meet at the edge."]}, "run_times": {"this_property": ["r²SCAN single point with band energies, 4 runs (8 atoms, 192 k-points): from 12 s (bands at 1 k-point) to 29 s (bands at 137 k-points) on 4 vCPUs (AMD EPYC), summing to 83 s.", "r²SCAN single point with band energies, 3 runs (8 atoms, 192 k-points): from 11 s to 16 s (both of those: bands at 320 k-points) on 16 vCPUs (AMD EPYC), summing to 40 s.", "BoltzTraP2, band interpolation and Boltzmann transport (8 atoms, 4 bands, 493 irreducible k-points): 20 s on 4 vCPUs (AMD EPYC).", "Together these used 18 vCPU-minutes."]}}